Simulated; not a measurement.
{"formula": "MnTaV2O8", "space_group": "Cmmm", "property": "magnetic ordering temperature, exchange couplings and magnons", "method": {"name": "r²SCAN+U (U = 1.7 eV on Mn and 1 eV on V) fit to collinear orders' energies, with a classical Monte Carlo", "program": "The DFT code and UppASD 6.0.2", "known_error": "On oxides and fluorides with a U it was mostly too low, and came within a quarter of the measured ordering temperature for 7 of 9 in our first test but only 1 of 11 in a second, where it gave 0.1 to 2 times the measured one, and it was far too high for a ferromagnetic iodide."}, "notes": ["The couplings are from the energies of collinear orders, with the relaxed crystal held. 25 runs were made, in cells of up to 24 atoms. The k-meshes have 75 to 150 points.", "The Curie–Weiss temperature is much rougher than an ordering temperature, and can have the wrong sign where couplings compete.", "A coupling's neighbours are the number of such pairs that an atom of its first site has, on average.", "With a U the couplings and magnons may still be too strong. Classical spins order too low, which can hide that in the temperature.", "The values leave out spin–orbit coupling.", "The remaining notes are on the crystal's structure and ground state.", "In our tests on oxides, the gap in r²SCAN with a U missed measured ones by 0.5 eV on average, and was about as often too wide as too narrow.", "r²SCAN+U can choose the wrong magnetic order, or give one to a crystal that really has none."], "caution": "The crystal's structure or ground state is in some doubt; see the notes after the results.", "structure": {"cell": {"a": 6.422, "b": 6.388, "c": 6.09}, "sites": [["Mn", "2a", 0, 0, 0], ["Ta", "2d", 0, 0, 0.5], ["V", "4l", 0, 0.5, 0.2437], ["O", "4i", 0, 0.3053, 0], ["O", "4j", 0, 0.306, 0.5], ["O", "8o", 0.2075, 0, 0.2588]], "relaxed_in": "r²SCAN+U (U = 1.7 eV on Mn and 1 eV on V)", "starting_structure": "a calculated one from the Alexandria database"}, "values": {"curie_temperature_K": 239, "mean_field_temperature_K": 378, "curie_weiss_temperature_K": 255, "model_keeps_the_order": true, "magnon_bandwidth_meV": 226, "spin_wave_stiffness_meV_Å2": 136, "exchange_stiffness_pJ_per_m": 2.6, "mean_spins_with_what_they_induce_μB": {"Mn": 4.0, "V": 1.0}, "chief_couplings": [{"pair": "V–V", "distance_Å": 2.97, "neighbours": 1, "J_meV": -7.0}, {"pair": "V–V", "distance_Å": 3.12, "neighbours": 1, "J_meV": 6.9}, {"pair": "V–V", "distance_Å": 4.53, "neighbours": 4, "J_meV": 0.21}, {"pair": "V–V", "distance_Å": 5.41, "neighbours": 4, "J_meV": 0.3}, {"pair": "V–V", "distance_Å": 6.09, "neighbours": 2, "J_meV": -0.47}, {"pair": "V–V", "distance_Å": 6.39, "neighbours": 2, "J_meV": -3.9}, {"pair": "V–V", "distance_Å": 7.04, "neighbours": 2, "J_meV": -1.5}, {"pair": "Mn–V", "distance_Å": 3.52, "neighbours": 4, "J_meV": 21.7}, {"pair": "Mn–V", "distance_Å": 3.54, "neighbours": 4, "J_meV": 13.1}, {"pair": "Mn–V", "distance_Å": 5.61, "neighbours": 4, "J_meV": 0.33}, {"pair": "Mn–V", "distance_Å": 5.61, "neighbours": 4, "J_meV": 0.19}, {"pair": "Mn–Mn", "distance_Å": 4.53, "neighbours": 4, "J_meV": 1.2}]}, "ground_state": {"method": "r²SCAN+U", "program": "dft", "energy_above_hull_meV_per_atom": 47, "magnetic_order": "ferromagnetic"}, "notes_on_the_results": {"notes": ["They are fitted to E = −Σ J e·e over pairs of unit vectors, so a positive J favours parallel spins. There are 16 couplings, out to 7.1 Å, which take in those of longer bonds. Of the couplings, 4 are too small to tell from none, and taken as none. The fit has no separate term for 3 bonds within that reach, the shortest at 6.42 Å, so their couplings are either missing or taken in by others. The fit misses the energies by 0.21 meV per spin, where those energies span 97 meV per spin.", "All of one atom's couplings add up to: Mn +146, V +60.9 meV.", "In the model this order is stable against every small turn, so no spiral, canting or other order lies lower.", "The magnons are from linear spin-wave theory without anisotropy. Their stiffness is the geometric mean of three principal values that run from 76 to 200 meV Å².", "With the same couplings, quantum spins that all had one S would have mean-field and Curie–Weiss temperatures (S + 1)/S times as large as these classical ones. But the model's moments differ in size, and if the real spins do too, no such factor holds.", "The remaining notes are on the crystal's structure and ground state.", "The gap depends on the magnetic order: on the k-points of the final runs in r²SCAN+U, an order with opposed spins at +5.5 meV per Mn or V atom has a gap about 0.5 eV wider than the given order's."]}, "run_times": {"this_property": ["r²SCAN+U single point, 8 runs (spin-polarised): from 15 s (12 atoms, 150 k-points) to 44 s (24 atoms, 75 k-points) on 4 vCPUs (AMD EPYC), summing to 3.8 min.", "r²SCAN+U single point, 17 runs (24 atoms, spin-polarised): from 13 s (96 k-points) to 24 s (80 k-points) on 16 vCPUs (AMD EPYC), summing to 4.8 min.", "UppASD, classical Heisenberg Monte Carlo temperature scan with the model's ground state and spin waves (3 spins and 34 couplings per cell, supercells of some thousands of spins): 17 s on 16 vCPUs (Intel Xeon).", "Together these used 97 vCPU-minutes."]}}